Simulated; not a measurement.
{"formula": "Bi3PS3", "space_group": "P2_1/m", "property": "band gap", "method": {"name": "HSE06, without phonons or spin–orbit coupling, but for the values that name the coupling", "program": "dft", "known_error": "In our tests on 56 compounds of Tl, Pb or Bi, HSE06 without spin–orbit coupling missed the measured gap by 0.5 eV on average, and was usually too wide."}, "notes": ["HSE06's band edges were sought on its k-mesh, at points where the ground state's bands lie at or near their edges, and where its own levels pointed to a narrower gap. So a place that symmetry doesn't fix is usually taken from those bands, and is only rough.", "The change that spin–orbit coupling makes to the gap is from HSE06 made self-consistent with it.", "The gap with the coupling is the one to compare with measurement.", "In our tests on 16 gaps under 4 eV, HSE06 with the coupling was 0.2 eV narrower than measured on average, and it can be 1 eV narrower in an ionic crystal.", "Coordinates of k are in the reciprocal axes of the conventional cell."], "caution": "Some of these results are doubtful; see the notes after them.", "values": {"band_gap_eV": 0.82, "gap_type": "indirect, but nearly direct", "valence_top_at": "near k = (0.11, 0, −0.26)", "conduction_bottom_at": "near k = (0.08, 0, −0.18)", "least_direct_gap_eV": 0.84, "least_direct_gap_at": "near k = (0.09, 0, −0.2)", "band_gap_with_spin_orbit_eV": 0.09, "gap_type_with_spin_orbit": "direct, or nearly so", "least_direct_gap_with_spin_orbit_eV": 0.09}, "structure": {"cell": {"a": 8.073, "b": 4.076, "c": 11.437, "beta": 99.78}, "sites": [["Bi", "2e", 0.0944, 0.25, 0.3549], ["Bi", "2e", 0.2275, 0.25, 0.8982], ["Bi", "2e", 0.5968, 0.25, 0.3552], ["P", "2e", 0.1687, 0.25, 0.6498], ["S", "2e", 0.0255, 0.25, 0.1279], ["S", "2e", 0.5409, 0.25, 0.124], ["S", "2e", 0.6688, 0.25, 0.6258]], "relaxed_in": "r²SCAN+rVV10", "starting_structure": "a calculated one from the Alexandria database"}, "ground_state": {"method": "r²SCAN+rVV10", "program": "dft", "energy_above_hull_meV_per_atom": 71, "band_gap_eV": 0.66, "band_gap_with_spin_orbit_eV": 0.0, "magnetic_order": "none"}, "notes_on_the_results": {"notes": ["At their nearest, the two edges' k-points lie 0.05 Å⁻¹ apart.", "In so narrow a gap the coupling may have inverted the bands, which this calculation doesn't check.", "The remaining notes are on the crystal's structure and ground state.", "The crystal's relaxation moved far from the starting structure."]}, "run_times": {"this_property": ["HSE06 single point with band energies, 3 runs (14 atoms, bands at 8 k-points): from 34 s (12 k-points) to 42 s (48 k-points) on 16 vCPUs (AMD EPYC), summing to 1.9 min.", "HSE06+SOC single point with band energies, 4 runs (14 atoms, 30 k-points): from 5.0 min (bands at 3 k-points) to 6.8 min (bands at 14 k-points) on 16 vCPUs (AMD EPYC), summing to 25 min.", "Together these used 7.1 vCPU-hours."]}}